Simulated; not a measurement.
{"formula": "Ho3GaO6", "space_group": "Cmc2_1", "property": "surface energy and band edges", "of": {"face": "(1 0 0)", "termination": "half a plane of O, with Ho at 1.29 Å, half a plane of O at 1.59 Å and HoGaO2 at 2.98 Å beneath it as cut"}, "method": {"name": "r²SCAN on a slab, with HSE06 for the band edges that are marked so", "program": "our DFT code", "known_error": "In our tests on ten faces, ionisation energies were on average 0.4 eV off in HSE06 and 0.8 in r²SCAN, and up to 1.1 and 1.7 too low (MgO), and seven faces' affinities 0.3 and 0.4 eV off on average, and up to 0.9 and 1.2; the surface energy is untested."}, "notes": ["The band edges are the crystal's own, and leave out the face's states in the gap.", "The cut isn't flat, but goes round some atoms.", "The cut breaks 20.3 Ho–O (2.25 to 2.27 Å) bonds per nm², for the two new faces together.", "The band edges leave out the 4f levels of Ho, which may really lie in the gap and set the ionisation energy or the affinity.", "The slab is bare and stoichiometric. A learned potential (PET-OMat) chose its cut and starting positions, from which r²SCAN relaxed it, with its middle held. A reconstruction may have been missed.", "The remaining notes are on the crystal's structure and ground state.", "Ho is calculated as trivalent, with its 4f electrons held in the core, so their moment and levels are left out. Its PAW file is pslibrary's, regenerated with an added f projector that was set by agreement with VASP.", "The gap in r²SCAN is usually too narrow, but the 4f levels that are left out, above all Pr's and Tb's, can really lie inside a wide gap, and make the real one narrower still."], "caution": "Some of these results are doubtful; see the notes after them.", "structure": {"cell": {"a": 8.776, "b": 10.999, "c": 5.372}, "sites": [["Ho", "4a", 0, 0.102, 0], ["Ho", "8b", 0.1929, 0.3949, 0.0484], ["Ga", "4a", 0, 0.3067, 0.5787], ["O", "4a", 0, 0.284, 0.2409], ["O", "4a", 0, 0.4614, 0.7228], ["O", "8b", 0.1585, 0.236, 0.7585], ["O", "8b", 0.1604, 0.0169, 0.2749]], "relaxed_in": "r²SCAN", "starting_structure": "a measured one from the Crystallography Open Database", "slab": {"atoms": 100, "thickness_A": 21.9, "surface_cell": {"a": 5.37, "b": 11.0, "gamma": 90.0}}}, "values": {"surface_energy_J_per_m2": 1.66, "ionisation_energy_eV": 5.99, "electron_affinity_eV": 1.69, "ionisation_energy_hse06_eV": 6.66, "electron_affinity_hse06_eV": 1.33, "gap_at_face_eV": 3.59, "empty_surface_states_below_conduction_bottom_eV": 0.71, "tensile_surface_stress_averaged_over_directions_N_per_m": -0.4, "outer_atoms_move_out_from_slab_middle_A": {"O": -0.83}}, "ground_state": {"method": "r²SCAN", "program": "our DFT code", "energy_above_hull_meV_per_atom": 0, "magnetic_order_without_4f_moments": "none"}, "notes_on_the_results": {"notes": ["Relaxing forms new Ga–O bonds of 1.95 Å.", "It moves O atoms by up to 1.7 Å, so the values are of a face that has rearranged, and may no longer end as it was cut."]}, "run_times": {"this_property": ["The learned potential PET-OMat, first guess at the structure, which DFT may not use (20 atoms): 9 s on 4 vCPUs (AMD EPYC).", "The learned potential PET-OMat, screening and relaxations of candidate slabs, 3 runs (at most 128 atoms): from 2.9 min (1 face) to 9.5 min (13 faces) on 16 vCPUs, summing to 15 min.", "Our DFT code, r²SCAN relaxation in a fixed cell, 7 runs (cell with vacuum): from 21 s (40 atoms, 9 k-points, 5 steps) to 93 s (80 atoms, 4 k-points, 12 steps) on 16 vCPUs (AMD EPYC), summing to 4.7 min.", "Our DFT code, r²SCAN single point, 7 runs (cell with vacuum): from 15 s (60 atoms, 6 k-points) to 47 s (100 atoms, 8 k-points) on 16 vCPUs (AMD EPYC), summing to 3.4 min.", "Our DFT code, r²SCAN single point, 7 runs: from 21 s (20 atoms, 48 k-points) to 61 s (40 atoms, 12 k-points, cell with vacuum) on 4 vCPUs (AMD EPYC), summing to 4.3 min.", "Our DFT code, r²SCAN single point with band energies, 3 runs (cell with vacuum): from 54 s (60 atoms, 12 k-points, bands at 22 k-points) to 2.2 min (100 atoms, 8 k-points, bands at 18 k-points) on 16 vCPUs (AMD EPYC), summing to 4.2 min.", "Our DFT code, r²SCAN single point with band energies (20 atoms, 36 k-points, bands at 1 k-point): 17 s on 4 vCPUs (AMD EPYC).", "Our DFT code, HSE06 single point with band energies (20 atoms, 36 k-points, bands at 1 k-point): 87 s on 16 vCPUs (AMD EPYC).", "Our DFT code, HSE06 single point, 3 runs (6 k-points, cell with vacuum): from 5.7 min (40 atoms) to 27 min (60 atoms) on 16 vCPUs (AMD EPYC), summing to 40 min.", "Together these used 19 vCPU-hours.", "These runs were for 4 cuts of its faces together."]}}